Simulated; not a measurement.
{"material": "amorphous SiO₂/largely crystalline HfO₂ with an oxide layer of 75% Dy and 25% Rb", "family": "dipole layers between amorphous silica and largely crystalline hafnia", "design": {"dopant": "Rb", "codopant": "Dy", "share": 75}, "added_cations_1e14_per_cm2": {"Dy": 5.44, "Rb": 1.81}, "method": "Learned potentials made this structure. NEP89 quenched the two films, and PET-MAD relaxed them, and then, with every mass set to 25 u, melted the middle of the stack at 5000 K, held it at 3200 K for 4.5 ps, cooled it to 1400 K in 9 ps and then to 100 K, and relaxed it. r²SCAN in our DFT code at 500 eV (PAW, Γ point, dipole correction) then relaxed it for up to 12 steps, towards 0.12 eV/Å. Atoms tagged 0 stayed where the potentials put them, and those tagged 2 moved as one body. The undoped stacks' and crystalline oxides' values were calculated beforehand in our DFT code, with the same PAW files. A threshold shift is the vacuum step of a blank, which is the same stack with a layer of HfO₂, less this stack's. The learned potential is poor for open 4f shells, so it melted Y in place of Dy, and only the DFT relaxation tells the two apart. There Dy is trivalent, with its 4f electrons held in the core, so their levels are left out of the gap.", "check_against_measurements": "This method missed its check: for six elements, differences between mean shifts were 0.32 V off, where 0.25 was allowed and predicting no change gives 0.44. That supports a large change's direction, and not its size. The other quantities are unchecked. Measured with Dy alone, in other stacks: about −0.25 V from a 1 nm cap, of which an unknown share reached the interface (Van Elshocht et al., Journal of Vacuum Science and Technology B 27, 209, 2009). No measured shift was compared for Rb.", "limits": "There is no silicon channel, gate metal or fixed charge, and the layer was put at the interface by hand. The potentials have no explicit long-range electrostatics. PET-MAD's energies favour large dipoles more than r²SCAN's do, so it probably exaggerates differences between layers. The slab's free faces can set its gap. The melt's height is fixed by an assumed volume for each oxide, which the added thickness mostly repeats.", "note": "This is one small glass. Its step scatters from glass to glass by 0.6 to 1.2 V, depending on the layer, so only the mean of many is a prediction. A state's shares are as our DFT code divides it among the atoms, and another division would give other shares.", "caution": "Some of these results are doubtful; see the notes after them.", "zero_of_the_shifts": "The blank only adds HfO₂ to HfO₂, which should shift nothing, yet its vacuum step lies 0.26 ± 0.05 V from that of the stack with no layer, for an unknown cause. So the zero of these shifts is unsure by about that much, and those from the blank were mostly more negative than the measured ones.", "threshold_shift_of_all_cells_V": {"mean": -0.789, "standard_error": 0.092, "cells": 127, "mean_from_the_stack_with_no_layer": -0.521}, "r2SCAN": {"vacuum_step_hafnia_less_silica_eV": -1.025, "slab_gap_eV": 3.832, "highest_filled_state_shares": {"Si": 0.0, "O": 0.91, "Hf": 0.01, "Dy": 0.07, "Rb": 0.0}, "lowest_empty_state_shares": {"Si": 0.0, "O": 0.39, "Hf": 0.61, "Dy": 0.0, "Rb": 0.0}, "threshold_shift_V": -0.379, "largest_force_left_eV_per_angstrom": 0.083, "dopants": {"Dy": {"effective_coordination_number": 4.67, "oxygen_bond_angstrom": 2.215, "share_of_its_oxygens_on_Si": 0.45, "share_of_its_oxygens_on_Hf": 0.4}, "Rb": {"effective_coordination_number": 6.87, "oxygen_bond_angstrom": 3.038, "share_of_its_oxygens_on_Si": 0.4, "share_of_its_oxygens_on_Hf": 0.53}}, "Si_O_Si_bridges": 43, "oxygens_on_one_Si": 10, "O_O_bonds": 0}, "structure_from_the_learned_potentials": {"cell_angstrom": [10.5, 10.5, 29.0], "elements": "Si O Si O O Si Si O Si O O O O Si O Si O O O O Si O Si O O Si Si Si O O O O Si O O Si O O O Si O O O Si O Si O O O O O O O Si Si O O O O O O O Si Si Si O Si O O Si O O O Hf O O O Hf Hf O Hf O O O O O O O O O O Hf O O O Hf O O O Hf O O O O O Hf O O O Hf O Hf O Hf Hf O Hf O O O O O Hf Hf O Hf Hf O O O Hf O Hf Hf O O Hf O O O Hf O Hf Hf O Dy Rb O Dy O Dy Dy Rb O Dy O O O O O Dy O", "tags": "000011000110111111111010000111101010110101001101010011001110000000001100122111212212122122211111112122112221221221221211122211112212211221222111111111111111111111", "positions_angstrom": [[4.75, 7.036, 8.57], [2.42, 5.132, 5.824], [0.911, 1.338, 6.089], [9.968, 1.146, 5.32], [10.454, 1.969, 12.318], [7.308, 5.646, 9.196], [4.015, 5.354, 6.201], [6.361, 6.863, 8.78], [9.177, 10.267, 5.753], [10.331, 7.982, 9.865], [8.145, 0.742, 12.01], [8.077, 5.046, 7.922], [4.119, 4.444, 12.498], [4.124, 0.721, 10.904], [6.346, 4.645, 10.087], [9.756, 0.758, 11.523], [2.474, 4.262, 10.493], [10.207, 9.925, 12.281], [4.476, 0.885, 9.321], [2.209, 8.745, 9.249], [1.509, 4.71, 9.289], [4.184, 5.686, 7.81], [3.006, 8.43, 10.603], [8.884, 2.545, 8.034], [4.571, 6.675, 5.413], [6.017, 2.934, 6.176], [1.333, 4.062, 6.417], [6.793, 1.302, 11.332], [2.431, 7.564, 11.835], [8.507, 3.801, 11.333], [3.292, 9.891, 11.212], [9.097, 10.41, 7.393], [0.432, 2.765, 16.412], [2.568, 8.235, 5.432], [3.405, 2.016, 11.526], [8.727, 3.839, 7.061], [1.827, 3.465, 13.053], [7.006, 1.281, 9.713], [7.56, 3.459, 5.972], [9.493, 5.008, 10.859], [10.188, 4.301, 6.424], [8.787, 0.313, 15.804], [1.618, 2.688, 5.583], [0.97, 7.788, 8.785], [1.609, 6.276, 8.914], [0.419, 2.864, 13.605], [4.386, 8.223, 7.509], [9.836, 3.899, 14.118], [6.209, 0.022, 7.428], [9.824, 0.85, 9.893], [0.701, 8.116, 7.251], [10.209, 9.089, 5.232], [10.489, 4.397, 9.756], [2.945, 3.555, 11.885], [6.171, 10.5, 5.798], [0.667, 1.459, 7.688], [8.466, 6.112, 10.21], [6.781, 5.356, 12.647], [4.301, 7.472, 10.109], [5.818, 1.536, 5.337], [7.659, 10.104, 5.223], [1.819, 3.884, 7.939], [4.148, 8.184, 5.887], [5.887, 1.155, 8.538], [1.2, 8.951, 5.946], [4.926, 4.071, 5.784], [9.696, 1.158, 8.279], [5.078, 9.391, 5.297], [10.137, 5.709, 12.127], [6.932, 4.178, 11.552], [1.77, 10.483, 5.958], [5.759, 2.565, 7.747], [4.404, 7.996, 19.74], [4.325, 2.485, 23.353], [0.325, 9.489, 21.765], [6.321, 4.204, 20.137], [6.261, 10.188, 14.352], [5.731, 9.561, 19.68], [6.991, 7.735, 22.25], [3.749, 0.248, 16.644], [4.328, 5.984, 23.352], [3.182, 0.736, 23.775], [6.639, 9.888, 17.888], [5.624, 7.734, 23.723], [3.82, 5.635, 18.92], [0.327, 5.987, 21.765], [5.576, 9.488, 21.766], [9.421, 4.075, 19.411], [0.372, 4.235, 23.72], [8.101, 2.485, 21.961], [8.104, 5.986, 21.96], [2.721, 4.326, 17.754], [6.914, 7.772, 19.943], [1.266, 2.074, 17.738], [3.997, 4.51, 16.345], [5.526, 6.106, 19.714], [1.129, 4.189, 16.451], [1.781, 9.422, 18.231], [8.432, 4.236, 23.773], [0.087, 5.894, 19.501], [5.573, 2.487, 21.766], [3.184, 7.736, 23.774], [6.667, 5.823, 18.115], [1.533, 7.741, 20.173], [0.322, 2.484, 21.762], [9.577, 2.484, 23.349], [3.181, 4.236, 23.777], [4.067, 7.663, 16.947], [5.623, 4.234, 23.722], [9.58, 9.484, 23.353], [6.818, 0.769, 20.188], [9.576, 5.984, 23.35], [0.375, 0.736, 23.722], [8.089, 4.265, 17.629], [1.74, 4.236, 22.249], [2.854, 9.486, 21.963], [2.877, 0.79, 18.279], [5.576, 5.985, 21.765], [7.125, 7.79, 16.334], [9.334, 9.288, 17.916], [1.459, 4.164, 20.001], [8.434, 0.737, 23.777], [4.327, 9.486, 23.351], [6.99, 0.736, 22.251], [7.467, 4.771, 15.803], [0.174, 9.406, 19.562], [8.098, 7.656, 18.081], [9.243, 6.02, 17.788], [2.851, 2.486, 21.964], [2.854, 5.984, 21.963], [5.616, 2.363, 19.568], [5.624, 0.737, 23.724], [1.74, 0.735, 22.248], [2.852, 7.579, 18.514], [9.556, 0.852, 19.276], [8.102, 9.486, 21.969], [1.742, 7.736, 22.248], [3.824, 2.731, 18.586], [8.433, 7.733, 23.776], [0.374, 7.737, 23.721], [6.989, 4.236, 22.248], [1.511, 0.797, 20.107], [8.296, 0.662, 17.632], [0.206, 2.487, 19.673], [4.359, 0.496, 19.577], [5.341, 9.238, 15.945], [4.842, 2.32, 14.704], [5.526, 0.373, 11.657], [8.242, 9.754, 14.052], [9.246, 7.745, 13.796], [5.497, 6.043, 16.097], [8.629, 5.643, 14.056], [0.927, 9.562, 15.601], [5.045, 7.225, 14.323], [0.142, 7.82, 11.988], [6.984, 2.459, 18.041], [9.58, 7.649, 19.757], [6.332, 2.73, 11.95], [9.405, 2.696, 17.003], [0.731, 1.96, 14.999], [4.668, 6.464, 12.476], [1.497, 6.139, 18.077]]}, "structure_after_r2SCAN": {"cell_angstrom": [10.5, 10.5, 29.0], "elements": "Si O Si O O Si Si O Si O O O O Si O Si O O O O Si O Si O O Si Si Si O O O O Si O O Si O O O Si O O O Si O Si O O O O O O O Si Si O O O O O O O Si Si Si O Si O O Si O O O Hf O O O Hf Hf O Hf O O O O O O O O O O Hf O O O Hf O O O Hf O O O O O Hf O O O Hf O Hf O Hf Hf O Hf O O O O O Hf Hf O Hf Hf O O O Hf O Hf Hf O O Hf O O O Hf O Hf Hf O Dy Rb O Dy O Dy Dy Rb O Dy O O O O O Dy O", "tags": "000011000110111111111010000111101010110101001101010011001110000000001100122111212212122122211111112122112221221221221211122211112212211221222111111111111111111111", "positions_angstrom": [[4.75, 7.036, 8.57], [2.42, 5.132, 5.824], [0.911, 1.338, 6.089], [9.968, 1.146, 5.32], [10.548, 1.932, 12.054], [7.317, 5.65, 9.215], [4.015, 5.354, 6.201], [6.361, 6.863, 8.78], [9.177, 10.267, 5.753], [10.309, 7.916, 9.835], [8.207, 0.673, 11.945], [8.077, 5.046, 7.922], [4.205, 4.391, 12.475], [4.144, 0.723, 10.885], [6.336, 4.73, 10.203], [9.798, 0.666, 11.436], [2.586, 4.327, 10.45], [10.274, 9.834, 12.184], [4.478, 0.848, 9.297], [2.179, 8.778, 9.279], [1.566, 4.738, 9.277], [4.184, 5.686, 7.81], [3.024, 8.46, 10.598], [8.884, 2.545, 8.034], [4.571, 6.675, 5.413], [6.017, 2.934, 6.176], [1.333, 4.062, 6.417], [6.844, 1.26, 11.317], [2.51, 7.53, 11.805], [8.537, 3.744, 11.21], [3.302, 9.904, 11.233], [9.097, 10.41, 7.393], [0.518, 2.405, 16.083], [2.568, 8.235, 5.432], [3.419, 2.023, 11.463], [8.727, 3.839, 7.061], [1.812, 3.508, 12.917], [7.016, 1.282, 9.696], [7.56, 3.459, 5.972], [9.521, 4.977, 10.835], [10.188, 4.301, 6.424], [8.984, 0.189, 15.53], [1.618, 2.688, 5.583], [0.97, 7.788, 8.785], [1.68, 6.304, 8.897], [0.445, 2.774, 13.39], [4.386, 8.223, 7.509], [9.831, 3.708, 14.004], [6.209, 0.022, 7.428], [9.824, 0.737, 9.826], [0.701, 8.116, 7.251], [10.209, 9.089, 5.232], [10.55, 4.426, 9.734], [3.002, 3.56, 11.839], [6.171, 10.5, 5.798], [0.667, 1.459, 7.688], [8.489, 6.1, 10.218], [6.905, 5.28, 12.758], [4.317, 7.518, 10.078], [5.818, 1.536, 5.337], [7.659, 10.104, 5.223], [1.819, 3.884, 7.939], [4.148, 8.184, 5.887], [5.887, 1.155, 8.538], [1.2, 8.951, 5.946], [4.926, 4.071, 5.784], [9.696, 1.158, 8.279], [5.078, 9.391, 5.297], [10.165, 5.618, 12.126], [7.012, 4.142, 11.611], [1.77, 10.483, 5.958], [5.759, 2.565, 7.747], [4.525, 7.572, 19.376], [4.563, 2.065, 22.784], [0.563, 9.068, 21.196], [6.624, 3.79, 19.412], [6.506, 9.864, 13.998], [5.875, 9.086, 19.143], [7.229, 7.315, 21.681], [3.93, -0.196, 16.148], [4.566, 5.563, 22.783], [3.42, 0.315, 23.206], [6.876, 9.255, 17.364], [5.862, 7.313, 23.153], [3.905, 5.206, 18.558], [0.565, 5.567, 21.195], [5.813, 9.067, 21.197], [9.552, 3.756, 19.126], [0.61, 3.814, 23.15], [8.339, 2.065, 21.392], [8.341, 5.565, 21.39], [2.874, 3.935, 17.328], [7.094, 7.377, 19.448], [1.445, 1.602, 17.241], [4.16, 4.179, 15.935], [5.64, 5.76, 19.183], [1.237, 3.814, 16.116], [1.983, 8.996, 17.684], [8.669, 3.815, 23.203], [0.26, 5.506, 18.965], [5.81, 2.066, 21.197], [3.421, 7.316, 23.205], [6.79, 5.599, 17.597], [1.702, 7.325, 19.632], [0.56, 2.064, 21.193], [9.815, 2.064, 22.78], [3.419, 3.816, 23.208], [4.532, 7.215, 16.723], [5.861, 3.814, 23.153], [9.818, 9.064, 22.784], [7.021, 0.302, 19.584], [9.814, 5.564, 22.781], [0.613, 0.316, 23.152], [8.063, 3.883, 17.443], [1.978, 3.815, 21.68], [3.091, 9.066, 21.393], [3.046, 0.376, 17.786], [5.814, 5.564, 21.196], [7.553, 7.216, 15.62], [9.528, 8.908, 17.421], [1.656, 3.721, 19.38], [8.672, 0.317, 23.208], [4.565, 9.065, 22.782], [7.228, 0.315, 21.682], [7.509, 4.23, 15.577], [0.377, 9.007, 19.023], [8.273, 7.283, 17.542], [9.369, 5.56, 17.274], [3.088, 2.066, 21.395], [3.092, 5.564, 21.393], [5.752, 1.908, 19.045], [5.861, 0.317, 23.155], [1.978, 0.314, 21.678], [3.032, 7.184, 18.029], [9.736, 0.392, 18.93], [8.34, 9.065, 21.4], [1.98, 7.315, 21.679], [4.0, 2.3, 18.064], [8.671, 7.312, 23.207], [0.612, 7.316, 23.152], [7.227, 3.815, 21.679], [1.722, 0.372, 19.55], [8.423, 0.25, 17.344], [0.317, 2.117, 19.098], [4.551, 0.068, 19.051], [5.476, 8.834, 15.456], [5.542, 2.004, 14.716], [5.546, 0.374, 11.627], [8.519, 9.531, 13.864], [9.663, 7.639, 13.793], [5.679, 5.633, 15.555], [8.834, 5.61, 14.229], [1.391, 9.418, 14.926], [4.973, 7.134, 14.044], [0.278, 7.687, 11.94], [7.057, 1.937, 17.504], [9.744, 7.237, 19.197], [6.421, 2.684, 11.971], [9.62, 2.361, 16.95], [0.76, 1.691, 14.627], [4.802, 6.362, 12.186], [1.675, 5.8, 17.534]]}, "notes_on_the_results": {"known_limit": "Where our DFT code holds a lanthanide's 4f shell in the core, it uses pslibrary's PAW files with an added f projector. That projector was set by agreement with VASP, so a repeat in VASP isn't wholly independent. "}, "run_times": ["melt and quench of 2 cells with the learned potential PET-MAD, 64 runs (162 atoms): 2,013 to 7,165 s each on 4 vCPUs (AMD EPYC, Intel Xeon).", "r²SCAN relaxation in our DFT code, 127 runs (162 atoms): 134 to 1,082 s each on 16 vCPUs (AMD EPYC, Intel Xeon).", "HSE06 single point in our DFT code, 4 runs (162 atoms): 441 to 840 s each on 16 vCPUs (AMD EPYC, Intel Xeon)."]}